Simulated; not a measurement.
{"formula": "As2Te3", "space_group": "C2/m", "property": "effective masses", "method": {"name": "r²SCAN+rVV10 without spin–orbit coupling or phonons, as the bare bands' conductivity masses, averaged over each edge's carriers at 300 K", "program": "The DFT code and BoltzTraP2 26.3.1", "known_error": "In our tests against HSE06 with spin–orbit coupling, r²SCAN's mean masses were 8% off for the electrons of 12 semiconductors and 13% off for the holes of nine, which were mostly too light."}, "notes": ["A carrier's mass is the harmonic mean over directions.", "The distance to the next band is the least at one k-point, among the states within 0.1 eV of the edge.", "Spin–orbit coupling on its heavy atoms can change the masses markedly.", "Coordinates of k are in the reciprocal axes of the conventional cell.", "The remaining notes are on the crystal's structure and ground state.", "Without spin–orbit coupling, a narrow gap in r²SCAN+rVV10 of a compound of Sb, Te, Hg or Tl can be too wide as well as too narrow.", "With spin–orbit coupling a gap in r²SCAN+rVV10 is usually too narrow, so it needn't be nearer the real one than the gap without."], "caution": "Some of these results are doubtful; see the notes after them.", "structure": {"cell": {"a": 14.626, "b": 4.022, "c": 9.992, "beta": 94.76}, "sites": [["As", "4i", 0.1181, 0, 0.4388], ["As", "4i", 0.2951, 0, 0.8587], ["Te", "4i", 0.1284, 0, 0.9681], ["Te", "4i", 0.2787, 0, 0.336], ["Te", "4i", 0.4649, 0, 0.7119]], "relaxed_in": "r²SCAN+rVV10", "starting_structure": "a measured one from the Crystallography Open Database"}, "values": {"electron_mass_mₑ": 0.19, "electron_masses_by_direction_mₑ": {"along b": 0.093, "at 17° from the normal to the ab plane": 0.3, "at 17° from a": 0.67}, "electron_density_of_states_mass_mₑ": 0.47, "effective_density_of_conduction_states_at_300_K_per_cm3": 8.2e+18, "conduction_bottom_at": "zone-boundary point k = (1, 0, −0.5)", "distance_to_the_next_conduction_band_eV": 0.08, "hole_mass_mₑ": 0.32, "hole_masses_by_direction_mₑ": {"along b": 0.17, "at 8° from the normal to the ab plane": 0.32, "at 8° from a": 2.1}, "hole_density_of_states_mass_mₑ": 0.96, "effective_density_of_valence_states_at_300_K_per_cm3": 2.4e+19, "valence_top_at": "near k = (1, 0.19, 0)", "distance_to_the_next_valence_band_eV": 0.19}, "measured": ["Measured: electron mass 0.36 m_e (300 K).", "Measured: hole mass 0.5 m_e."], "ground_state": {"method": "r²SCAN+rVV10", "program": "dft", "energy_above_hull_meV_per_atom": 0, "magnetic_order": "none"}, "notes_on_the_results": {"notes": ["A check of the slopes at some points suggests that the interpolation makes the electrons about 8% too heavy."]}, "run_times": {"this_property": ["r²SCAN+rVV10 single point with band energies, 5 runs (10 atoms, 96 k-points): from 17 s (bands at 260 k-points) to 53 s (bands at 320 k-points) on 16 vCPUs (AMD EPYC), summing to 2.4 min.", "BoltzTraP2, band interpolation and Boltzmann transport (10 atoms, 6 bands, 556 irreducible k-points): 7 s on 4 vCPUs (Intel Xeon).", "Together these used 39 vCPU-minutes."]}}